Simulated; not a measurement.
{"formula": "NdPt2Si2", "space_group": "P4/nmm", "property": "Bader charges", "method": {"name": "r²SCAN, with Bader's analysis of the density", "program": "our DFT code", "known_error": "In our tests on ten compounds of lanthanides with 4f in the core, our DFT code's charge on the lanthanide was 0.03 to 0.08 e higher than VASP's, and no other element's differed by more."}, "notes": ["Sites are numbered by element in the order of the structure's list, and are given only where an element's atoms differ by 0.05 e or more.", "A Bader charge is not an oxidation state: in a salt it's usually smaller, and in an alloy it also counts how the atoms share the space.", "Our own script averages the atoms' charges, and gives any maximum of the density on a bond between two like atoms of a non-metal or metalloid to those atoms.", "Electrons between the atoms, as in an electride, count as an atom's unless the density has a maximum there.", "The values leave out spin–orbit coupling.", "The remaining notes are on the crystal's structure and ground state.", "Nd is calculated as trivalent, with its 4f electrons held in the core, so their moment and levels are left out. Its PAW file is pslibrary's, regenerated with an added f projector that was set by agreement with VASP.", "The ground state's values with spin–orbit coupling are our DFT code's without it, plus the changes that VASP finds in r²SCAN, since our DFT code can't add it with our PAW files that hold 4f electrons in the core."], "structure": {"origin_choice": 2, "cell": {"a": 4.255, "c": 9.818}, "sites": [["Nd", "2c", 0.25, 0.25, 0.2554], ["Pt", "2a", 0.75, 0.25, 0], ["Pt", "2c", 0.25, 0.25, 0.6208], ["Si", "2b", 0.75, 0.25, 0.5], ["Si", "2c", 0.25, 0.25, 0.8691]], "relaxed_in": "r²SCAN", "starting_structure": "a calculated one from the Materials Project"}, "values": {"mean_charges_e": {"Nd": 1.66, "Pt": -1.68, "Si": 0.85}, "charges_of_unlike_sites_e": {"Pt1": -1.27, "Pt2": -2.09, "Si1": 0.93, "Si2": 0.76}, "mean_basin_volumes_Å3": {"Nd": 18.3, "Pt": 23.2, "Si": 12.0}}, "ground_state": {"method": "r²SCAN", "program": "our DFT code", "energy_above_hull_meV_per_atom": 0, "magnetic_order_without_4f_moments": "none"}, "run_times": {"this_property": ["Our DFT code, r²SCAN single point with Bader charges (10 atoms, 486 k-points): 86 s on 4 vCPUs (Intel Xeon)."]}}